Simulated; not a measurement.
{"formula": "Ba2BiPaS6", "space_group": "C2/m", "property": "relaxed structure and formation energy", "method": {"name": "r²SCAN+rVV10", "program": "dft", "known_error": "On compounds of Pa to Cm in our tests, with or without rVV10, it missed over 50 measured formation enthalpies by 0.07 to 0.08 eV per atom and 147 volumes by 2.2% on average. Its competing phases and elements may have used any of our builds. Put on one zero, their energies agreed within 0.13 meV per atom in nine of ten, but about one magnetic run in fifty ended in another state."}, "notes": ["A learned potential took the relaxation's first steps, and DFT finished it. No distortion of lower symmetry was looked for, except any that an order of spins or orbitals brings, so the crystal may be unstable against one.", "The values with spin–orbit coupling rest on a further run, with no atom moved. All the others leave it out. With Pa to Cm we haven't tested the coupling's effect on the formation energy against measurement, and it can differ much between functionals and between programs.", "The hull is built from a list of measured and predicted phases of these elements, in the same method. Most of those were relaxed by a learned potential and then loosely by DFT, which in a few left the potential's cell as it was.", "In our tests the cohesive energies of Th to Cm missed by up to 1 eV per atom.", "Without spin–orbit coupling, which lowers free atoms of Tl, Pb, Bi and Po, the cohesive energy is too high.", "A label such as S1 counts that element's sites, in the structure's order.", "Our list of phases has no other structure of this formula, so none was compared.", "Few compounds of Pa have been made, so a missing competing phase is likelier than usual.", "Protactinium has no stable isotope, so this crystal is radioactive.", "Without spin–orbit coupling, the gap in r²SCAN+rVV10 of a compound of Pb, Bi or Po can be far wider than the real one, as it is in PbTe and Bi₂Te₃.", "With spin–orbit coupling a gap in r²SCAN+rVV10 is usually too narrow, so it needn't be nearer the real one than the gap without."], "structure": {"cell": {"a": 12.702, "b": 7.29, "c": 7.507, "beta": 125.64}, "sites": [["Ba", "4i", 0.2501, 0, 0.7346], ["Bi", "2a", 0, 0, 0], ["Pa", "2d", 0, 0.5, 0.5], ["S", "4i", 0.2578, 0, 0.1573], ["S", "8j", 0.0574, 0.2535, 0.3154]], "relaxed_in": "r²SCAN+rVV10", "before_relaxation": {"source": "a calculated one from the Alexandria database", "space_group": "C2/m", "cell": {"a": 12.802, "b": 7.392, "c": 7.535, "beta": 125.33}, "sites": [["Ba", "4i", 0.2493, 0, 0.7307], ["Bi", "2a", 0, 0, 0], ["Pa", "2d", 0, 0.5, 0.5], ["S", "4i", 0.2593, 0, 0.1593], ["S", "8j", 0.0577, 0.2544, 0.3163]]}}, "values": {"formation_energy_eV_per_atom": -1.784, "energy_above_hull_meV_per_atom": 5, "cohesive_energy_eV_per_atom": 5.02, "band_gap_eV": 2.04, "gap_is_direct": false, "least_direct_gap_eV": 2.06, "density_g_per_cm3": 5.33, "volume_Å3_per_atom": 28.25, "magnetic_order": "none", "formation_energy_with_spin_orbit_eV_per_atom": -1.753, "band_gap_with_spin_orbit_eV": 1.63, "least_direct_gap_with_spin_orbit_eV": 1.74, "dimensions_of_bonding": 3, "is_polar": false, "nearest_neighbours_Å": {"Pa–S": 2.62, "Bi–S": 2.75, "Ba–S": 3.12}, "neighbours": {"Ba": "7 S (5 at 3.12 to 3.23 and 2 at 3.75 Å) [4 more S at 4.14 to 4.20 Å]", "Bi": "6 S (4 at 2.75 and 2 at 2.76 Å) [BiS₆ octahedron, angles 85 to 95°]", "Pa": "6 S at 2.62 Å [PaS₆ octahedron, angles 87 to 93°]", "S1": "1 Pa at 2.62 Å, 1 Bi at 2.76 Å and 3 Ba (1 at 3.12 and 2 at 3.75 Å)", "S2": "1 Pa at 2.62 Å, 1 Bi at 2.75 Å and 2 Ba at 3.21 and 3.23 Å"}, "lowest_mixture_of_other_formulas": [{"formula": "Ba5Pa3S12", "space_group": "P-62m", "share_of_atoms": 0.533, "formation_energy_eV_per_atom": -2.245, "structure_is_by_analogy": true}, {"formula": "BaBi2S4", "space_group": "P-6", "share_of_atoms": 0.35, "formation_energy_eV_per_atom": -1.084, "structure_is_from": "the Materials Project"}, {"formula": "BaPa2S6", "space_group": "C2/c", "share_of_atoms": 0.09, "formation_energy_eV_per_atom": -1.963, "structure_is_by_analogy": true}, {"formula": "BaS3", "space_group": "P-42_1m", "share_of_atoms": 0.027, "formation_energy_eV_per_atom": -1.321, "structure_is_from": "the Materials Project"}], "energy_above_that_mixture_meV_per_atom": 5}, "notes_on_the_results": {"notes": ["Through its 7 S, Ba shares edges with 4 Ba, 3 Bi and 3 Pa, and corners with 2 Ba, 1 Bi and 1 Pa. Through its 6 S, Bi shares edges with 6 Ba, and corners with 2 Ba and 6 Pa. Through its 6 S, Pa shares edges with 6 Ba, and corners with 2 Ba and 6 Bi.", "The formation energy is relative to bcc Ba, rhombohedral Bi, tetragonal Pa and orthorhombic S₈.", "No moments survive from a start with parallel spins.", "The band gap is indirect, from the zone-boundary point k = (1, 0, −0.5) to the zone-boundary point k = (0.5, 0.5, −0.5). The least direct gap lies at the zone-boundary point k = (0.5, 0.5, −0.5). Here k is in the reciprocal axes of the conventional cell."]}, "run_times": {"relaxation_and_ground_state": ["The learned potential PET-MAD, first guess at the structure, which DFT may not use (10 atoms): 12 s on 4 vCPUs (Intel Xeon).", "r²SCAN+rVV10 single point, 3 runs (10 atoms): from 7 s (3×3×3 k-mesh) to 15 s (5×5×5 k-mesh) on 4 vCPUs (AMD EPYC), summing to 36 s.", "r²SCAN+rVV10 relaxation (10 atoms, 36 k-points, 5 steps): 12 s on 16 vCPUs (AMD EPYC).", "r²SCAN+rVV10 single point with band energies, 2 runs (10 atoms, 36 k-points): 7 s (bands at 79 k-points) and 7 s (bands at 47 k-points) on 16 vCPUs.", "r²SCAN+rVV10+SOC single point with band energies, 2 runs (10 atoms, 3×3×3 k-mesh): 8 s (bands at 10 k-points) and 9 s (with a search for the band edges over many further k-points) on 16 vCPUs (AMD EPYC).", "Together these used 15 vCPU-minutes."]}}